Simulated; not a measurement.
{"formula": "IrTe7Cl7", "space_group": "P-1", "property": "electric field gradients and quadrupole couplings", "method": {"name": "r²SCAN+rVV10", "program": "dft", "known_error": "These runs use's own PAW data, which differ from the ground state's."}, "notes": ["The gradients are for atoms at rest. Vzz is the tensor's principal value of largest size. A coupling is the size of eQVzz/h, for the isotope's tabulated quadrupole moment Q (Stone, IAEA, INDC(NDS)-0833, 2021). A site's number counts its element's sites in the structure's order.", "Spin–orbit coupling is left out, which can move the gradients at and beside Ir and Te. In our tests it moved some heavy elements' by next to nothing, and Bi's in Bi₂Se₃ by over half.", "The remaining notes are on the crystal's structure and ground state.", "With spin–orbit coupling a gap in r²SCAN+rVV10 is usually too narrow, so it needn't be nearer the real one than the gap without."], "caution": "Some of these results are doubtful; see the notes after them.", "values": {"sites": {"Ir": {"Vzz_1e21_V_per_m2": -4.16, "asymmetry": 0.47, "Vzz_axis": "at 34° to its shortest bond (to Te)", "isotope": "191Ir", "quadrupole_coupling_size_MHz": 82.2, "highest_NQR_line_MHz": 42.6}, "Te1": {"Vzz_1e21_V_per_m2": -55.7, "asymmetry": 0.56}, "Te2": {"Vzz_1e21_V_per_m2": -99.6, "asymmetry": 0.21}, "Te3": {"Vzz_1e21_V_per_m2": 39.2, "asymmetry": 0.86}, "Te4": {"Vzz_1e21_V_per_m2": 55.0, "asymmetry": 0.33}, "Te5": {"Vzz_1e21_V_per_m2": -55.5, "asymmetry": 0.75}, "Te6": {"Vzz_1e21_V_per_m2": -94.2, "asymmetry": 0.03}, "Te7": {"Vzz_1e21_V_per_m2": -48.5, "asymmetry": 0.67}, "Cl1": {"Vzz_1e21_V_per_m2": 14.7, "asymmetry": 0.81, "isotope": "35Cl", "quadrupole_coupling_size_MHz": 29.1, "highest_NQR_line_MHz": 16.1}, "Cl2": {"Vzz_1e21_V_per_m2": 18.0, "asymmetry": 0.08, "isotope": "35Cl", "quadrupole_coupling_size_MHz": 35.5, "highest_NQR_line_MHz": 17.8}, "Cl3": {"Vzz_1e21_V_per_m2": 13.6, "asymmetry": 0.85, "isotope": "35Cl", "quadrupole_coupling_size_MHz": 27.0, "highest_NQR_line_MHz": 15.0}, "Cl4": {"Vzz_1e21_V_per_m2": 30.1, "asymmetry": 0.08, "isotope": "35Cl", "quadrupole_coupling_size_MHz": 59.4, "highest_NQR_line_MHz": 29.7}, "Cl5": {"Vzz_1e21_V_per_m2": 8.59, "asymmetry": 0.83, "isotope": "35Cl", "quadrupole_coupling_size_MHz": 17.0, "highest_NQR_line_MHz": 9.42}, "Cl6": {"Vzz_1e21_V_per_m2": 20.7, "asymmetry": 0.15, "isotope": "35Cl", "quadrupole_coupling_size_MHz": 40.9, "highest_NQR_line_MHz": 20.5}, "Cl7": {"Vzz_1e21_V_per_m2": 12.8, "asymmetry": 0.42, "isotope": "35Cl", "quadrupole_coupling_size_MHz": 25.3, "highest_NQR_line_MHz": 13.0}}}, "structure": {"cell": {"a": 9.197, "b": 10.013, "c": 11.305, "alpha": 69.13, "beta": 67.23, "gamma": 66.54}, "sites": [["Ir", "2i", 0.0751, 0.1499, 0.3379], ["Te", "2i", 0.0459, 0.6522, 0.5172], ["Te", "2i", 0.0575, 0.6528, 0.8472], ["Te", "2i", 0.0705, 0.1572, 0.7007], ["Te", "2i", 0.1977, 0.9433, 0.5339], ["Te", "2i", 0.2138, 0.9405, 0.197], ["Te", "2i", 0.3466, 0.2371, 0.2236], ["Te", "2i", 0.356, 0.6957, 0.3812], ["Cl", "2i", 0.0149, 0.1549, 0.0222], ["Cl", "2i", 0.1968, 0.5163, 0.183], ["Cl", "2i", 0.2145, 0.4474, 0.715], ["Cl", "2i", 0.327, 0.6702, 0.7891], ["Cl", "2i", 0.3366, 0.263, 0.4621], ["Cl", "2i", 0.3527, 0.2591, -0.0029], ["Cl", "2i", 0.4557, 0.0376, 0.7713]], "relaxed_in": "r²SCAN+rVV10", "starting_structure": "a calculated one from the Materials Project"}, "ground_state": {"method": "r²SCAN+rVV10", "program": "dft", "energy_above_hull_meV_per_atom": 0, "magnetic_order": "none"}, "notes_on_the_results": {"notes": ["By Löwdin's projections in the DFT code, Ir's d orbitals hold 8.13 electrons, and dxy + dx²−y² − (dxz + dyz)/2 − dz² is 0.00, with z along the axis of Vzz. These counts move charge from anions to cations, so they compare only between sites with like neighbours, and to about 0.03 electron. A positive imbalance makes Vzz more positive, but uneven p orbitals, which aren't counted, often outweigh it.", "The gradient at Ir is less sure than the known error says.", "Where the asymmetry is near 1, Vzz's sign and axis say little.", "The remaining notes are on the crystal's structure and ground state.", "The ground state's band edges weren't searched for again with spin–orbit coupling, so its gap with that may be too wide.", "In our tests on crystals of molecules, so narrow a gap in r²SCAN+rVV10 was typically 25 to 40% narrower than HSE06's."]}, "run_times": {"this_property": ["r²SCAN+rVV10 single point with electric field gradients (30 atoms, 48 k-points): 4.0 min on 4 vCPUs (Intel Xeon).", "r²SCAN+rVV10 single point (30 atoms, 48 k-points): 1.7 min on 16 vCPUs (Intel Xeon).", "Together these used 43 vCPU-minutes."]}}